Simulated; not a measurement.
{"formula": "CaGaTeO5", "space_group": "C2/c", "property": "plasma frequency and Fermi velocity", "method": {"name": "r²SCAN", "program": "The DFT code and BoltzTraP2 26.3.1", "known_error": "In our tests on 28 metals, its plasma frequencies missed the measured ones by 13% in the median and were mostly too high, most of all in the magnets Fe and FeSn, at 1.7 and 2.6 times the measured."}, "notes": ["BoltzTraP2 interpolated the bands from 2352 irreducible k-points. The sums over the Fermi surface are at 300 K, without spin–orbit coupling. The plasma frequency is Drude's, unscreened. All electrons are taken to have one mean free path λ, which isn't calculated. Correlations that make electrons heavier are left out."], "caution": "Some of these results are doubtful; see the notes after them.", "values": {"plasma_frequency_eV": 1.46, "rms_fermi_velocity_1e5_m_per_s": 3.28, "resistivity_times_mean_free_path_1e-16_ohm_m2": 80.8, "lowest_plasma_frequency_eV": 0.65, "highest_plasma_frequency_eV": 2.27, "resistivity_times_mean_free_path_along_best_axis_1e-16_ohm_m2": 36.1, "resistivity_times_mean_free_path_along_worst_axis_1e-16_ohm_m2": 324}, "structure": {"cell": {"a": 6.834, "b": 9.178, "c": 7.538, "beta": 114.71}, "sites": [["Ca", "4e", 0, 0.3336, 0.25], ["Ga", "4e", 0, 0.6843, 0.25], ["Te", "4a", 0, 0, 0], ["O", "4e", 0, 0.0746, 0.25], ["O", "8f", 0.1117, 0.2051, 0.61], ["O", "8f", 0.1857, 0.4485, 0.9227]], "relaxed_in": "r²SCAN", "starting_structure": "a calculated one from the Alexandria database"}, "ground_state": {"method": "r²SCAN", "program": "dft", "energy_above_hull_meV_per_atom": 136, "magnetic_order": "none"}, "notes_on_the_results": {"notes": ["The plasma frequency is 2.27 eV at 2° from c, 0.92 along b and 0.65 at 2° from the normal to the bc plane, with a root mean square of 1.46. On their own k-mesh, these sums have 0.10 states per eV and atom at the Fermi level.", "The resistivity times λ is 36.1 × 10⁻¹⁶ Ω m² at 3° from c, 158 along b and 324 at 3° from the normal to the bc plane, with a harmonic mean of 80.8.", "In this method it has few carriers, whose number rests on a slight overlap of the bands, so these figures are only rough.", "The remaining notes are on the crystal's structure and ground state.", "By the formula's charges, its Te has a partly filled s shell, so in the real crystal those ions may split into two valences and open a gap. In our tests BaBiO₃, SrBiO₃ and BiO₂ were metals with one Bi site, but had gaps in lower forms with two."]}, "run_times": {"this_property": ["r²SCAN single point with band energies, 8 runs (16 atoms, 245 k-points): from 13 s (bands at 114 k-points) to 32 s (bands at 1,176 k-points) on 16 vCPUs (AMD EPYC), summing to 3.2 min.", "BoltzTraP2, band interpolation and Boltzmann transport, 4 runs (16 atoms, 2 bands): from 2 s (114 irreducible k-points) to 24 s (2,352 irreducible k-points) on 4 vCPUs (AMD EPYC), summing to 33 s.", "Together these used 53 vCPU-minutes."]}}